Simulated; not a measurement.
{"material": "PdPb₂ on Ge(111)", "family": "metallic compounds on silicon and germanium", "design": {"semiconductor": "Ge", "face": "(111)", "contact": "PdPb2"}, "name": "PdPb₂ on Ge(111)", "semiconductor": "Ge", "semiconductor_face": "(111)", "contact": "PdPb2", "contact_structure": "relaxed from COD 1524520", "contact_space_group": "I4/mcm", "spin": "none, so any magnetic order is left out", "terminating_element": null, "segregated_element": null, "method": "Periodic cells of alternating semiconductor and contact, each with two interfaces and its own orientation of the contact, which takes the strain. The learned potential PET-MAD chose each cell's endings and arrangement. Our DFT code then relaxed all but the semiconductor's middle in r²SCAN (PAW, 480 eV). A barrier joins r²SCAN's Fermi level to the bulk's HSE06 band edges through the electrostatic potential in that middle, with spin–orbit coupling in the valence edge. It and the interface energy are means of the cell's two interfaces. The interface energy is against the bulk semiconductor and the strained contact, whose strain energy is the learned potential's, at the chemical potentials given, which are in the middle of any range that is left free, and against the pure element for any added atoms. That with no reservoir has each cell at the potentials that favour it least, of those that the two crystals allow. A relaxation has settled once its forces are under 0.12 eV/Å and the next step promises under 0.03 eV, or once they are under 0.35 eV/Å and two steps have gained under 0.03 eV.", "check_against_measurements": {"summary": "This method failed its comparison with measurements on such contacts. Against published barriers of 12 compound contacts on Si and Ge, half of them sputtered nitrides and most with one reading, it was 0.30 eV off (root mean square). The difference between two contacts was 0.36 eV off, which is worse than the 0.26 eV of predicting none, and had the right sign in only 7 of 18 pairs that differ by 0.2 eV or more. Three of the nitrides, including the worst miss, had an amorphous layer at the interface, which the calculation lacks, but it fails without them too. SiGe and interface energies are unchecked. So these values are this method's, and aren't known to be a real contact's.", "properties": {}}, "known_limit": "In the comparison with measurements, six of the seven contacts on Ge whose electron barriers were calculated under 0.35 eV measure 0.49 to 0.60 eV. So a low calculated electron barrier on Ge, or a high one for holes, is probably not a real contact's.", "notes": ["every interface is clean and at 0 K; the search lets the outer 3 to 4 Å of each crystal mix, which for a reactive metal can take up most or all of the contact, as that may be only 11 Å thick", "the search is short and can miss the lowest arrangement, and the barriers have no image lowering or band bending", "the k-mesh is shifted to leave out the zone's centre, so states at a band's very edge aren't sampled; a negative barrier means that the Fermi level lies in the band, and its size is rough", "VASP supplied the band edges' small steps from the k-mesh to the true extrema, and the spin–orbit shift"], "caution": "Some of these results are doubtful; see the notes after them.", "electron_barrier_eV": 0.67, "hole_barrier_eV": -0.02, "hse06_band_gap_eV": 0.65, "interface_energy_J_per_m2": 0.5, "interface_energy_with_no_reservoir_J_per_m2": 0.62, "values_are": "means over the cells", "cells_without_a_result": 0, "barrier_standard_error_eV": 0.08, "barrier_standard_error_is": "from the 0.14 eV by which such a contact's cells usually scatter", "chemical_potentials_against_the_elements_eV": {"Ge": 0.0, "Pd": -0.33, "Pb": -0.17}, "cells": [{"contact_face": "(101)", "contact_strains_percent": [2.9, 0.3], "area_angstrom2": 97.6, "formula": "Ge112Pb36Pd20", "electron_barrier_eV": 0.72, "hole_barrier_eV": -0.07, "interface_energy_J_per_m2": 0.5, "k_mesh": [4, 2, 1], "largest_force_eV_per_angstrom": 0.059, "relaxation_settled": true, "thickest_mixed_layer_angstrom": 0.0, "contact_atoms": 56, "contact_atoms_over_3.6_angstrom_from_the_semiconductors": 36, "structure_from_the_learned_potential": {"lattice_angstrom": [[0.0, 6.951, 0.0], [-14.047, -3.476, 0.0], [0.617, 1.918, 40.245]], "species": ["Pb", "Pb", "Pb", "Pd", "Pd", "Pd", "Pb", "Pb", "Pb", "Pb", "Pb", "Pd", "Pd", "Pb", "Pd", "Pb", "Pb", "Pb", "Pd", "Ge", "Ge", "Ge", "Ge", "Ge", "Ge", "Ge", "Ge", "Ge", "Ge", "Ge", "Ge", "Ge", "Ge", "Ge", "Ge", "Ge", "Ge", "Ge", "Ge", "Ge", "Ge", "Ge", "Ge", "Ge", "Ge", "Ge", "Ge", "Ge", "Ge", "Ge", "Ge", "Ge", "Ge", "Ge", "Ge", "Ge", "Ge", "Ge", "Ge", "Ge", "Ge", "Ge", "Ge", "Ge", "Ge", "Ge", "Ge", "Ge", "Ge", "Ge", "Ge", "Ge", "Ge", "Ge", "Ge", "Ge", "Ge", "Ge", "Ge", "Ge", "Ge", "Ge", "Ge", "Ge", "Ge", "Ge", "Ge", "Ge", "Ge", "Ge", "Ge", "Ge", "Ge", "Ge", "Ge", "Ge", "Ge", "Ge", "Ge", "Ge", "Ge", "Ge", "Ge", "Ge", "Ge", "Ge", "Ge", "Ge", "Ge", "Ge", "Ge", "Ge", "Ge", "Ge", "Ge", "Ge", "Ge", "Ge", "Ge", "Ge", "Ge", "Ge", "Ge", "Ge", "Ge", "Ge", "Ge", "Ge", "Ge", "Ge", "Ge", "Pd", "Pb", "Pb", "Pb", "Pd", "Pd", "Pb", "Pd", "Pb", "Pb", "Pb", "Pb", "Pb", "Pd", "Pd", "Pd", "Pb", "Pb", "Pb", "Pb", "Pb", "Pb", "Pd", "Pd", "Pd", "Pb", "Pb", "Pb", "Pb", "Pb", "Pb", "Pd", "Pd", "Pd", "Pb", "Pb", "Pb"], "cartesian_positions_angstrom": [[-1.436, 0.186, -17.314], [-10.678, 0.17, -17.189], [-6.079, 3.663, -17.197], [-3.325, 2.557, -16.994], [-7.95, -0.932, -16.785], [-12.796, 2.662, -16.719], [-0.597, 3.745, -16.669], [-9.834, 3.634, -16.278], [-5.23, 0.234, -16.344], [-3.51, 4.795, -15.021], [-7.988, 1.432, -14.698], [-9.867, -0.908, -14.557], [-0.996, 5.896, -14.607], [-12.586, -2.37, -14.546], [-5.016, 2.512, -14.581], [-2.371, 1.44, -14.458], [-11.98, 1.192, -14.387], [-7.184, 4.804, -14.278], [-0.277, 3.2, -14.03], [-1.881, 5.76, -12.21], [-4.162, 2.335, -12.145], [-10.008, -1.111, -12.083], [-8.02, 2.307, -11.939], [-6.053, -1.164, -11.89], [-11.976, 2.344, -11.844], [-14.01, -1.123, -11.774], [-3.948, -0.001, -11.273], [-2.093, 3.478, -11.196], [-9.98, 3.547, -11.111], [-14.042, 3.454, -11.089], [-8.046, 0.008, -11.035], [-6.048, 3.474, -11.025], [-11.963, 0.008, -10.99], [-3.99, -0.008, -8.733], [-2.035, 3.484, -8.684], [-10.018, 3.491, -8.633], [-0.009, 6.942, -8.616], [-8.02, 0.0, -8.586], [-6.009, 3.461, -8.577], [-12.017, -0.001, -8.552], [-2.019, 1.169, -7.81], [-5.987, 1.135, -7.796], [-4.008, 4.652, -7.796], [-0.018, 4.62, -7.796], [-12.037, -2.333, -7.78], [-8.018, 4.632, -7.773], [-10.015, 1.178, -7.77], [-8.027, 4.634, -5.325], [-4.013, 4.634, -5.325], [-6.02, 1.158, -5.325], [0.0, 4.634, -5.325], [-2.007, 1.158, -5.325], [-10.033, 1.158, -5.325], [-12.04, -2.317, -5.325], [-6.02, -1.158, -4.506], [-2.007, 5.793, -4.506], [-4.013, 2.317, -4.506], [-12.04, 2.317, -4.506], [0.0, 2.317, -4.506], [-8.027, 2.317, -4.506], [-10.033, -1.158, -4.506], [-6.02, -1.158, -2.048], [-2.007, 5.793, -2.048], [-4.013, 2.317, -2.048], [-12.04, 2.317, -2.048], [0.0, 2.317, -2.048], [-8.027, 2.317, -2.048], [-10.033, -1.158, -2.048], [-4.013, 0.0, -1.229], [0.0, 6.951, -1.229], [-2.007, 3.476, -1.229], [-10.033, 3.476, -1.229], [-12.04, 0.0, -1.229], [-6.02, 3.476, -1.229], [-8.027, 0.0, -1.229], [-4.013, 0.0, 1.229], [0.0, 6.951, 1.229], [-2.007, 3.476, 1.229], [-10.033, 3.476, 1.229], [-12.04, 0.0, 1.229], [-6.02, 3.476, 1.229], [-8.027, 0.0, 1.229], [-2.007, 1.158, 2.048], [-12.04, -2.317, 2.048], [0.0, 4.634, 2.048], [-8.027, 4.634, 2.048], [-10.033, 1.158, 2.048], [-4.013, 4.634, 2.048], [-6.02, 1.158, 2.048], [-2.007, 1.158, 4.506], [-12.04, -2.317, 4.506], [0.0, 4.634, 4.506], [-8.027, 4.634, 4.506], [-10.033, 1.158, 4.506], [-4.013, 4.634, 4.506], [-6.02, 1.158, 4.506], [0.0, 2.317, 5.325], [-10.033, -1.158, 5.325], [-12.04, 2.317, 5.325], [-6.02, -1.158, 5.325], [-8.027, 2.317, 5.325], [-2.007, 5.793, 5.325], [-4.013, 2.317, 5.325], [-4.032, 2.298, 7.772], [-6.027, -1.158, 7.775], [-2.01, 5.805, 7.783], [-14.027, -1.142, 7.797], [-10.036, -1.178, 7.794], [-8.06, 2.34, 7.795], [-12.027, 2.311, 7.81], [-2.03, 3.474, 8.56], [-8.036, 0.014, 8.576], [-6.027, 3.473, 8.589], [-14.039, -3.465, 8.616], [-4.028, -0.015, 8.634], [-12.006, -0.007, 8.676], [-10.056, 3.484, 8.733], [-2.079, 3.466, 11.003], [-8.001, 0.004, 11.022], [-6.006, 3.469, 11.04], [-0.004, 0.018, 11.088], [-4.069, -0.068, 11.111], [-11.947, 0.001, 11.179], [-10.103, 3.479, 11.271], [-0.022, 4.592, 11.778], [-2.07, 1.121, 11.864], [-8.002, 4.643, 11.892], [-6.031, 1.167, 11.946], [-4.045, 4.591, 12.084], [-9.886, 1.144, 12.145], [-12.168, -2.278, 12.202], [-13.834, 0.368, 14.069], [-6.901, -1.275, 14.271], [-2.107, 2.358, 14.388], [-11.708, 2.089, 14.451], [-13.071, -2.353, 14.592], [-9.055, 1.01, 14.578], [-1.517, 5.945, 14.537], [-4.217, 4.435, 14.557], [-6.09, 2.097, 14.7], [-10.56, -1.27, 15.033], [-8.842, 3.291, 16.351], [-4.245, -0.101, 16.286], [-13.464, -0.219, 16.682], [-1.278, 0.882, 16.724], [-6.124, 4.469, 16.792], [-10.744, 0.972, 16.997], [-7.994, -0.128, 17.197], [-12.643, 3.348, 17.301], [-3.406, 3.37, 17.198], [-10.801, -1.367, 18.736], [-6.221, 2.125, 18.616], [-1.523, 5.592, 18.531], [-12.703, 0.988, 19.142], [-8.048, 4.452, 19.016], [-3.428, 0.99, 18.875], [-9.878, 2.158, 19.479], [-5.295, -1.311, 19.343], [-0.674, 2.092, 19.439], [-12.784, 3.366, 20.808], [-8.164, -0.188, 20.907], [-3.581, 3.293, 20.768], [-0.749, 4.468, 21.109], [-10.027, -2.492, 21.378], [-5.408, 0.999, 21.239], [-11.938, -0.133, 21.714], [-7.24, 3.33, 21.632], [-2.657, -0.136, 21.509]]}, "structure_relaxed_in_r2scan": {"lattice_angstrom": [[0.0, 6.951, 0.0], [-14.047, -3.476, 0.0], [0.552, 1.871, 40.235]], "species": ["Pb", "Pb", "Pb", "Pd", "Pd", "Pd", "Pb", "Pb", "Pb", "Pb", "Pb", "Pd", "Pd", "Pb", "Pd", "Pb", "Pb", "Pb", "Pd", "Ge", "Ge", "Ge", "Ge", "Ge", "Ge", "Ge", "Ge", "Ge", "Ge", "Ge", "Ge", "Ge", "Ge", "Ge", "Ge", "Ge", "Ge", "Ge", "Ge", "Ge", "Ge", "Ge", "Ge", "Ge", "Ge", "Ge", "Ge", "Ge", "Ge", "Ge", "Ge", "Ge", "Ge", "Ge", "Ge", "Ge", "Ge", "Ge", "Ge", "Ge", "Ge", "Ge", "Ge", "Ge", "Ge", "Ge", "Ge", "Ge", "Ge", "Ge", "Ge", "Ge", "Ge", "Ge", "Ge", "Ge", "Ge", "Ge", "Ge", "Ge", "Ge", "Ge", "Ge", "Ge", "Ge", "Ge", "Ge", "Ge", "Ge", "Ge", "Ge", "Ge", "Ge", "Ge", "Ge", "Ge", "Ge", "Ge", "Ge", "Ge", "Ge", "Ge", "Ge", "Ge", "Ge", "Ge", "Ge", "Ge", "Ge", "Ge", "Ge", "Ge", "Ge", "Ge", "Ge", "Ge", "Ge", "Ge", "Ge", "Ge", "Ge", "Ge", "Ge", "Ge", "Ge", "Ge", "Ge", "Ge", "Ge", "Ge", "Ge", "Pd", "Pb", "Pb", "Pb", "Pd", "Pd", "Pb", "Pd", "Pb", "Pb", "Pb", "Pb", "Pb", "Pd", "Pd", "Pd", "Pb", "Pb", "Pb", "Pb", "Pb", "Pb", "Pd", "Pd", "Pd", "Pb", "Pb", "Pb", "Pb", "Pb", "Pb", "Pd", "Pd", "Pd", "Pb", "Pb", "Pb"], "cartesian_positions_angstrom": [[-1.392, 0.234, -17.277], [-10.626, 0.257, -17.135], [-6.074, 3.69, -17.114], [-3.304, 2.574, -17.029], [-7.922, -0.906, -16.78], [-12.804, 2.67, -16.723], [-0.566, 3.707, -16.673], [-9.859, 3.643, -16.249], [-5.194, 0.238, -16.346], [-3.501, 4.775, -14.981], [-7.964, 1.445, -14.651], [-9.883, -0.897, -14.542], [-1.022, 5.851, -14.513], [-12.562, -2.415, -14.415], [-4.978, 2.482, -14.562], [-2.37, 1.424, -14.435], [-12.022, 1.184, -14.349], [-7.254, 4.861, -14.229], [-0.295, 3.168, -14.008], [-1.904, 5.765, -12.135], [-4.156, 2.33, -12.101], [-10.02, -1.106, -12.058], [-8.033, 2.325, -11.898], [-6.046, -1.148, -11.869], [-11.99, 2.368, -11.798], [-14.031, -1.112, -11.733], [-3.95, 0.004, -11.238], [-2.113, 3.482, -11.157], [-9.99, 3.554, -11.093], [-14.054, 3.463, -11.064], [-8.05, 0.014, -11.033], [-6.05, 3.486, -11.032], [-11.97, 0.013, -10.99], [-4.002, -0.01, -8.71], [-2.039, 3.482, -8.652], [-10.022, 3.494, -8.616], [-0.012, 6.948, -8.592], [-8.03, 0.003, -8.575], [-6.019, 3.465, -8.574], [-12.024, 0.001, -8.544], [-2.025, 1.16, -7.81], [-5.997, 1.136, -7.802], [-4.018, 4.647, -7.797], [-0.021, 4.619, -7.798], [-12.038, -2.332, -7.784], [-8.024, 4.632, -7.777], [-10.022, 1.176, -7.774], [-8.027, 4.634, -5.325], [-4.013, 4.634, -5.325], [-6.02, 1.158, -5.325], [0.0, 4.634, -5.325], [-2.007, 1.158, -5.325], [-10.033, 1.158, -5.325], [-12.04, -2.317, -5.325], [-6.02, -1.158, -4.506], [-2.007, 5.793, -4.506], [-4.013, 2.317, -4.506], [-12.04, 2.317, -4.506], [0.0, 2.317, -4.506], [-8.027, 2.317, -4.506], [-10.033, -1.158, -4.506], [-6.02, -1.158, -2.048], [-2.007, 5.793, -2.048], [-4.013, 2.317, -2.048], [-12.04, 2.317, -2.048], [0.0, 2.317, -2.048], [-8.027, 2.317, -2.048], [-10.033, -1.158, -2.048], [-4.013, 0.0, -1.229], [0.0, 6.951, -1.229], [-2.007, 3.476, -1.229], [-10.033, 3.476, -1.229], [-12.04, 0.0, -1.229], [-6.02, 3.476, -1.229], [-8.027, 0.0, -1.229], [-4.013, 0.0, 1.229], [0.0, 6.951, 1.229], [-2.007, 3.476, 1.229], [-10.033, 3.476, 1.229], [-12.04, 0.0, 1.229], [-6.02, 3.476, 1.229], [-8.027, 0.0, 1.229], [-2.007, 1.158, 2.048], [-12.04, -2.317, 2.048], [0.0, 4.634, 2.048], [-8.027, 4.634, 2.048], [-10.033, 1.158, 2.048], [-4.013, 4.634, 2.048], [-6.02, 1.158, 2.048], [-2.007, 1.158, 4.506], [-12.04, -2.317, 4.506], [0.0, 4.634, 4.506], [-8.027, 4.634, 4.506], [-10.033, 1.158, 4.506], [-4.013, 4.634, 4.506], [-6.02, 1.158, 4.506], [0.0, 2.317, 5.325], [-10.033, -1.158, 5.325], [-12.04, 2.317, 5.325], [-6.02, -1.158, 5.325], [-8.027, 2.317, 5.325], [-2.007, 5.793, 5.325], [-4.013, 2.317, 5.325], [-4.026, 2.302, 7.774], [-6.022, -1.155, 7.778], [-2.009, 5.809, 7.785], [-14.025, -1.14, 7.798], [-10.03, -1.169, 7.795], [-8.05, 2.343, 7.801], [-12.021, 2.318, 7.809], [-2.023, 3.476, 8.548], [-8.028, 0.014, 8.571], [-6.018, 3.475, 8.578], [-14.035, -3.468, 8.591], [-4.024, -0.014, 8.616], [-12.006, -0.002, 8.653], [-10.045, 3.489, 8.711], [-2.075, 3.467, 10.995], [-8.001, -0.005, 11.026], [-5.999, 3.465, 11.038], [0.008, 0.016, 11.061], [-4.055, -0.069, 11.094], [-11.934, 0.003, 11.156], [-10.1, 3.48, 11.239], [-0.014, 4.595, 11.74], [-2.054, 1.11, 11.809], [-8.003, 4.631, 11.869], [-6.017, 1.15, 11.903], [-4.029, 4.59, 12.057], [-9.89, 1.153, 12.103], [-12.145, -2.278, 12.132], [-13.784, 0.381, 14.039], [-6.822, -1.327, 14.224], [-2.047, 2.356, 14.347], [-11.689, 2.106, 14.429], [-13.041, -2.318, 14.506], [-9.079, 1.036, 14.564], [-1.512, 5.971, 14.41], [-4.191, 4.424, 14.542], [-6.095, 2.088, 14.649], [-10.567, -1.245, 14.998], [-8.86, 3.295, 16.349], [-4.203, -0.105, 16.256], [-13.488, -0.165, 16.691], [-1.258, 0.88, 16.727], [-6.132, 4.457, 16.784], [-10.749, 0.974, 17.029], [-7.975, -0.145, 17.121], [-12.665, 3.313, 17.276], [-3.427, 3.29, 17.142], [-10.832, -1.394, 18.746], [-6.268, 2.129, 18.591], [-1.573, 5.566, 18.492], [-12.673, 0.922, 19.192], [-8.057, 4.436, 19.037], [-3.476, 0.953, 18.861], [-9.859, 2.131, 19.508], [-5.307, -1.315, 19.31], [-0.674, 2.079, 19.421], [-12.814, 3.347, 20.823], [-8.187, -0.208, 20.931], [-3.629, 3.296, 20.727], [-0.811, 4.511, 21.048], [-10.016, -2.479, 21.382], [-5.433, 0.994, 21.206], [-11.924, -0.14, 21.751], [-7.228, 3.298, 21.648], [-2.664, -0.137, 21.494]]}}, {"contact_face": "(100)", "contact_strains_percent": [1.9, 0.3], "area_angstrom2": 83.7, "formula": "Ge96Pb32Pd22", "electron_barrier_eV": 0.6, "hole_barrier_eV": 0.06, "interface_energy_J_per_m2": 0.48, "k_mesh": [4, 2, 1], "largest_force_eV_per_angstrom": 0.049, "relaxation_settled": true, "thickest_mixed_layer_angstrom": 0.0, "contact_atoms": 54, "contact_atoms_over_3.6_angstrom_from_the_semiconductors": 38, "structure_from_the_learned_potential": {"lattice_angstrom": [[0.0, 6.951, 0.0], [-12.04, 0.0, 0.0], [-4.024, -0.889, 41.304]], "species": ["Pb", "Pb", "Pb", "Pb", "Pb", "Pb", "Pb", "Pb", "Pd", "Pd", "Pd", "Pd", "Pd", "Ge", "Ge", "Ge", "Ge", "Ge", "Ge", "Ge", "Ge", "Ge", "Ge", "Ge", "Ge", "Ge", "Ge", "Ge", "Ge", "Ge", "Ge", "Ge", "Ge", "Ge", "Ge", "Ge", "Ge", "Ge", "Ge", "Ge", "Ge", "Ge", "Ge", "Ge", "Ge", "Ge", "Ge", "Ge", "Ge", "Ge", "Ge", "Ge", "Ge", "Ge", "Ge", "Ge", "Ge", "Ge", "Ge", "Ge", "Ge", "Ge", "Ge", "Ge", "Ge", "Ge", "Ge", "Ge", "Ge", "Ge", "Ge", "Ge", "Ge", "Ge", "Ge", "Ge", "Ge", "Ge", "Ge", "Ge", "Ge", "Ge", "Ge", "Ge", "Ge", "Ge", "Ge", "Ge", "Ge", "Ge", "Ge", "Ge", "Ge", "Ge", "Ge", "Ge", "Ge", "Ge", "Ge", "Ge", "Ge", "Ge", "Ge", "Ge", "Ge", "Ge", "Ge", "Ge", "Ge", "Pd", "Pd", "Pd", "Pd", "Pd", "Pb", "Pb", "Pb", "Pb", "Pb", "Pb", "Pb", "Pb", "Pd", "Pd", "Pd", "Pd", "Pb", "Pb", "Pb", "Pb", "Pb", "Pb", "Pb", "Pb", "Pd", "Pd", "Pd", "Pd", "Pb", "Pb", "Pb", "Pb", "Pb", "Pb", "Pb", "Pb", "Pd", "Pd", "Pd", "Pd"], "cartesian_positions_angstrom": [[-12.026, 4.315, -16.281], [-8.958, 6.925, -16.171], [-3.06, 6.925, -16.168], [-6.004, 4.524, -16.095], [-6.008, 1.063, -14.869], [-12.026, 1.106, -14.733], [-8.908, 3.25, -14.678], [-3.105, 3.251, -14.676], [-10.551, 5.618, -14.349], [-1.464, 5.618, -14.35], [-7.627, 5.775, -13.943], [-4.377, 5.776, -13.931], [-6.005, 3.433, -13.455], [-12.031, 2.324, -12.064], [-10.036, 5.809, -12.002], [-1.992, 5.809, -12.004], [-7.958, 2.389, -11.958], [-6.012, 5.709, -11.944], [-4.062, 2.386, -11.956], [-8.018, 0.03, -11.225], [-4.008, 0.029, -11.222], [-10.036, 3.493, -11.13], [-1.986, 3.494, -11.13], [-12.033, 0.043, -11.097], [-6.01, 3.496, -10.857], [-8.025, 6.957, -8.699], [-4.003, 6.957, -8.697], [-10.042, 3.467, -8.647], [-1.988, 3.467, -8.647], [-12.035, 6.948, -8.628], [-6.014, 3.475, -8.441], [-10.025, 1.154, -7.797], [-2.004, 1.154, -7.796], [-12.036, 4.632, -7.79], [-3.971, 4.656, -7.783], [-8.059, 4.656, -7.784], [-6.015, 1.116, -7.782], [-6.02, 1.158, -5.325], [-8.027, 4.634, -5.325], [-2.007, 1.158, -5.325], [-4.013, 4.634, -5.325], [-10.033, 1.158, -5.325], [0.0, 4.634, -5.325], [-4.013, 2.317, -4.506], [-6.02, 5.793, -4.506], [0.0, 2.317, -4.506], [-2.007, 5.793, -4.506], [-8.027, 2.317, -4.506], [-10.033, 5.793, -4.506], [-4.013, 2.317, -2.048], [-6.02, 5.793, -2.048], [0.0, 2.317, -2.048], [-2.007, 5.793, -2.048], [-8.027, 2.317, -2.048], [-10.033, 5.793, -2.048], [-2.007, 3.476, -1.229], [-4.013, 6.951, -1.229], [-10.033, 3.476, -1.229], [0.0, 6.951, -1.229], [-6.02, 3.476, -1.229], [-8.027, 6.951, -1.229], [-2.007, 3.476, 1.229], [-4.013, 6.951, 1.229], [-10.033, 3.476, 1.229], [0.0, 6.951, 1.229], [-6.02, 3.476, 1.229], [-8.027, 6.951, 1.229], [0.0, 4.634, 2.048], [-2.007, 1.158, 2.048], [-8.027, 4.634, 2.048], [-10.033, 1.158, 2.048], [-4.013, 4.634, 2.048], [-6.02, 1.158, 2.048], [0.0, 4.634, 4.506], [-2.007, 1.158, 4.506], [-8.027, 4.634, 4.506], [-10.033, 1.158, 4.506], [-4.013, 4.634, 4.506], [-6.02, 1.158, 4.506], [-10.033, 5.793, 5.325], [0.0, 2.317, 5.325], [-6.02, 5.793, 5.325], [-8.027, 2.317, 5.325], [-2.007, 5.793, 5.325], [-4.013, 2.317, 5.325], [-6.062, 5.769, 7.783], [-1.976, 5.77, 7.784], [-4.018, 2.36, 7.782], [-10.038, 5.794, 7.789], [-8.028, 2.321, 7.796], [-0.009, 2.32, 7.795], [-4.02, 6.952, 8.442], [-10.04, 3.476, 8.623], [-12.033, 0.007, 8.644], [-8.046, 0.008, 8.644], [-2.008, 3.469, 8.697], [-6.029, 3.468, 8.698], [-4.023, 6.927, 10.858], [-10.044, 3.431, 11.092], [-12.037, 6.931, 11.125], [-8.049, 6.933, 11.126], [-2.018, 3.444, 11.221], [-6.03, 3.447, 11.224], [-4.023, 4.714, 11.944], [-5.974, 1.086, 11.956], [-2.074, 1.085, 11.955], [-8.05, 4.616, 11.998], [-12.042, 4.615, 11.999], [-10.044, 1.149, 12.057], [-4.02, 0.04, 13.453], [-2.393, 4.652, 13.938], [-5.626, 4.648, 13.952], [-11.512, 4.811, 14.341], [-8.56, 4.807, 14.343], [-6.912, 0.215, 14.673], [-1.115, 0.223, 14.673], [-10.039, 2.369, 14.725], [-4.015, 2.405, 14.869], [-4.011, 5.895, 16.096], [-1.063, 3.5, 16.163], [-6.968, 3.495, 16.164], [-10.039, 6.105, 16.279], [-2.504, 1.234, 17.212], [-8.529, 1.351, 17.212], [-11.534, 1.358, 17.219], [-5.517, 1.234, 17.216], [-0.99, 5.909, 18.314], [-7.036, 5.906, 18.313], [-4.013, 3.559, 18.363], [-10.032, 3.658, 18.36], [-4.014, 0.097, 19.522], [-10.033, 0.158, 19.542], [-0.988, 2.445, 19.542], [-7.039, 2.443, 19.54], [-5.526, 4.749, 20.644], [-11.547, 4.784, 20.659], [-2.494, 4.75, 20.646], [-8.514, 4.783, 20.659], [-4.013, 2.427, 21.757], [-10.032, 2.486, 21.775], [-7.006, 0.133, 21.76], [-1.016, 0.134, 21.76], [-7.009, 3.624, 22.986], [-1.016, 3.625, 22.985], [-4.012, 5.875, 22.942], [-10.032, 5.97, 22.94], [-8.524, 1.35, 24.086], [-2.503, 1.231, 24.087], [-5.514, 1.228, 24.091], [-11.533, 1.348, 24.091]]}, "structure_relaxed_in_r2scan": {"lattice_angstrom": [[0.0, 6.951, 0.0], [-12.04, 0.0, 0.0], [-4.023, -0.891, 41.265]], "species": ["Pb", "Pb", "Pb", "Pb", "Pb", "Pb", "Pb", "Pb", "Pd", "Pd", "Pd", "Pd", "Pd", "Ge", "Ge", "Ge", "Ge", "Ge", "Ge", "Ge", "Ge", "Ge", "Ge", "Ge", "Ge", "Ge", "Ge", "Ge", "Ge", "Ge", "Ge", "Ge", "Ge", "Ge", "Ge", "Ge", "Ge", "Ge", "Ge", "Ge", "Ge", "Ge", "Ge", "Ge", "Ge", "Ge", "Ge", "Ge", "Ge", "Ge", "Ge", "Ge", "Ge", "Ge", "Ge", "Ge", "Ge", "Ge", "Ge", "Ge", "Ge", "Ge", "Ge", "Ge", "Ge", "Ge", "Ge", "Ge", "Ge", "Ge", "Ge", "Ge", "Ge", "Ge", "Ge", "Ge", "Ge", "Ge", "Ge", "Ge", "Ge", "Ge", "Ge", "Ge", "Ge", "Ge", "Ge", "Ge", "Ge", "Ge", "Ge", "Ge", "Ge", "Ge", "Ge", "Ge", "Ge", "Ge", "Ge", "Ge", "Ge", "Ge", "Ge", "Ge", "Ge", "Ge", "Ge", "Ge", "Ge", "Pd", "Pd", "Pd", "Pd", "Pd", "Pb", "Pb", "Pb", "Pb", "Pb", "Pb", "Pb", "Pb", "Pd", "Pd", "Pd", "Pd", "Pb", "Pb", "Pb", "Pb", "Pb", "Pb", "Pb", "Pb", "Pd", "Pd", "Pd", "Pd", "Pb", "Pb", "Pb", "Pb", "Pb", "Pb", "Pb", "Pb", "Pd", "Pd", "Pd", "Pd"], "cartesian_positions_angstrom": [[-12.027, 4.3, -16.202], [-8.964, 6.957, -16.107], [-3.051, 6.956, -16.104], [-6.003, 4.463, -16.051], [-6.006, 1.082, -14.886], [-12.027, 1.117, -14.659], [-8.913, 3.218, -14.632], [-3.1, 3.217, -14.628], [-10.505, 5.602, -14.322], [-1.507, 5.601, -14.32], [-7.556, 5.767, -13.939], [-4.45, 5.769, -13.922], [-6.006, 3.392, -13.415], [-12.034, 2.345, -12.009], [-10.049, 5.839, -11.951], [-1.983, 5.839, -11.951], [-7.974, 2.398, -11.917], [-6.017, 5.734, -11.882], [-4.057, 2.399, -11.911], [-8.025, 0.042, -11.195], [-4.007, 0.041, -11.196], [-10.035, 3.513, -11.118], [-1.992, 3.513, -11.119], [-12.035, 0.063, -11.067], [-6.017, 3.508, -10.842], [-8.021, 6.963, -8.672], [-4.012, 6.962, -8.672], [-10.041, 3.476, -8.631], [-1.993, 3.476, -8.632], [-12.037, 6.958, -8.607], [-6.018, 3.474, -8.43], [-10.024, 1.158, -7.804], [-2.01, 1.157, -7.805], [-12.037, 4.635, -7.796], [-3.979, 4.656, -7.791], [-8.056, 4.658, -7.79], [-6.017, 1.117, -7.784], [-6.02, 1.158, -5.325], [-8.027, 4.634, -5.325], [-2.007, 1.158, -5.325], [-4.013, 4.634, -5.325], [-10.033, 1.158, -5.325], [0.0, 4.634, -5.325], [-4.013, 2.317, -4.506], [-6.02, 5.793, -4.506], [0.0, 2.317, -4.506], [-2.007, 5.793, -4.506], [-8.027, 2.317, -4.506], [-10.033, 5.793, -4.506], [-4.013, 2.317, -2.048], [-6.02, 5.793, -2.048], [0.0, 2.317, -2.048], [-2.007, 5.793, -2.048], [-8.027, 2.317, -2.048], [-10.033, 5.793, -2.048], [-2.007, 3.476, -1.229], [-4.013, 6.951, -1.229], [-10.033, 3.476, -1.229], [0.0, 6.951, -1.229], [-6.02, 3.476, -1.229], [-8.027, 6.951, -1.229], [-2.007, 3.476, 1.229], [-4.013, 6.951, 1.229], [-10.033, 3.476, 1.229], [0.0, 6.951, 1.229], [-6.02, 3.476, 1.229], [-8.027, 6.951, 1.229], [0.0, 4.634, 2.048], [-2.007, 1.158, 2.048], [-8.027, 4.634, 2.048], [-10.033, 1.158, 2.048], [-4.013, 4.634, 2.048], [-6.02, 1.158, 2.048], [0.0, 4.634, 4.506], [-2.007, 1.158, 4.506], [-8.027, 4.634, 4.506], [-10.033, 1.158, 4.506], [-4.013, 4.634, 4.506], [-6.02, 1.158, 4.506], [-10.033, 5.793, 5.325], [0.0, 2.317, 5.325], [-6.02, 5.793, 5.325], [-8.027, 2.317, 5.325], [-2.007, 5.793, 5.325], [-4.013, 2.317, 5.325], [-6.056, 5.77, 7.793], [-1.979, 5.77, 7.792], [-4.018, 2.358, 7.785], [-10.037, 5.792, 7.797], [-8.026, 2.318, 7.806], [-0.01, 2.318, 7.805], [-4.018, 6.953, 8.434], [-10.039, 3.47, 8.61], [-12.034, -0.0, 8.633], [-8.041, 0.0, 8.634], [-2.014, 3.464, 8.672], [-6.023, 3.464, 8.675], [-4.021, 6.917, 10.847], [-10.044, 3.412, 11.071], [-12.041, 6.914, 11.121], [-8.043, 6.915, 11.123], [-2.014, 3.434, 11.197], [-6.031, 3.436, 11.201], [-4.02, 4.692, 11.891], [-5.979, 1.077, 11.917], [-2.062, 1.077, 11.918], [-8.057, 4.589, 11.955], [-12.03, 4.588, 11.956], [-10.042, 1.131, 12.013], [-4.018, 0.085, 13.422], [-2.463, 4.66, 13.94], [-5.559, 4.655, 13.948], [-11.557, 4.828, 14.325], [-8.512, 4.825, 14.329], [-6.918, 0.255, 14.636], [-1.11, 0.26, 14.636], [-10.035, 2.36, 14.666], [-4.012, 2.392, 14.9], [-4.012, 5.965, 16.062], [-1.052, 3.468, 16.113], [-6.975, 3.465, 16.115], [-10.037, 6.128, 16.21], [-2.489, 1.251, 17.24], [-8.541, 1.351, 17.212], [-11.523, 1.356, 17.22], [-5.536, 1.25, 17.243], [-0.98, 5.904, 18.254], [-7.044, 5.902, 18.253], [-4.012, 3.608, 18.326], [-10.029, 3.666, 18.322], [-4.012, 0.094, 19.515], [-10.031, 0.14, 19.518], [-0.97, 2.458, 19.539], [-7.053, 2.456, 19.539], [-5.525, 4.762, 20.671], [-11.545, 4.773, 20.615], [-2.497, 4.764, 20.671], [-8.517, 4.772, 20.612], [-4.011, 2.442, 21.763], [-10.032, 2.488, 21.765], [-6.99, 0.125, 21.743], [-1.033, 0.127, 21.742], [-6.999, 3.628, 23.027], [-1.022, 3.631, 23.025], [-4.013, 5.871, 22.959], [-10.031, 5.925, 22.956], [-8.508, 1.335, 24.04], [-2.515, 1.231, 24.068], [-5.501, 1.227, 24.073], [-11.551, 1.334, 24.041]]}}, {"contact_face": "(301)", "contact_strains_percent": [5.5, 0.3], "area_angstrom2": 69.7, "formula": "Ge81Pb23Pd14", "electron_barrier_eV": 0.7, "hole_barrier_eV": -0.05, "interface_energy_J_per_m2": 0.52, "k_mesh": [4, 4, 1], "largest_force_eV_per_angstrom": 0.064, "relaxation_settled": true, "thickest_mixed_layer_angstrom": 0.0, "contact_atoms": 37, "contact_atoms_over_3.6_angstrom_from_the_semiconductors": 23, "structure_from_the_learned_potential": {"lattice_angstrom": [[0.0, 6.951, 0.0], [-10.033, -3.476, 0.0], [-4.92, 0.995, 39.6]], "species": ["Pd", "Pb", "Pb", "Pd", "Pb", "Pb", "Pb", "Pd", "Pb", "Pd", "Pd", "Ge", "Ge", "Ge", "Ge", "Ge", "Ge", "Ge", "Ge", "Ge", "Ge", "Ge", "Ge", "Ge", "Ge", "Ge", "Ge", "Ge", "Ge", "Ge", "Ge", "Ge", "Ge", "Ge", "Ge", "Ge", "Ge", "Ge", "Ge", "Ge", "Ge", "Ge", "Ge", "Ge", "Ge", "Ge", "Ge", "Ge", "Ge", "Ge", "Ge", "Ge", "Ge", "Ge", "Ge", "Ge", "Ge", "Ge", "Ge", "Ge", "Ge", "Ge", "Ge", "Ge", "Ge", "Ge", "Ge", "Ge", "Ge", "Ge", "Ge", "Ge", "Ge", "Ge", "Ge", "Ge", "Ge", "Ge", "Ge", "Ge", "Ge", "Ge", "Ge", "Ge", "Ge", "Ge", "Ge", "Ge", "Ge", "Ge", "Ge", "Ge", "Pb", "Pd", "Pd", "Pb", "Pb", "Pd", "Pb", "Pb", "Pd", "Pb", "Pb", "Pd", "Pb", "Pb", "Pd", "Pb", "Pb", "Pd", "Pb", "Pb", "Pd", "Pb", "Pb", "Pd", "Pb", "Pb"], "cartesian_positions_angstrom": [[-8.766, -0.207, -17.007], [-6.931, 4.345, -16.793], [-3.594, 5.304, -16.818], [-1.699, 3.093, -16.216], [-6.387, 0.636, -15.311], [-10.001, 1.81, -15.23], [-9.392, -1.632, -14.608], [-4.513, 2.781, -14.548], [-2.502, 0.914, -14.484], [-7.472, 3.136, -14.37], [-2.766, 5.118, -14.244], [-5.484, 5.032, -14.083], [-4.082, 2.369, -12.093], [-7.983, 2.385, -12.071], [-2.05, 5.798, -11.973], [-10.024, -1.16, -11.918], [-5.982, -1.193, -11.773], [-8.019, 0.06, -11.15], [-2.049, 3.471, -11.16], [-10.021, 3.446, -11.128], [-3.999, 0.068, -11.068], [-6.031, 3.442, -10.982], [-8.021, 0.011, -8.659], [-2.005, 3.468, -8.663], [-10.036, 3.463, -8.648], [-4.004, 0.023, -8.608], [-6.008, 3.464, -8.55], [-10.034, 1.15, -7.798], [-8.035, -2.313, -7.797], [-1.994, 1.165, -7.786], [-3.992, 4.643, -7.786], [-6.021, 1.148, -7.768], [-8.027, -2.317, -5.325], [-4.013, 4.634, -5.325], [-6.02, 1.158, -5.325], [0.0, 4.634, -5.325], [-2.007, 1.158, -5.325], [-6.02, -1.158, -4.506], [-2.007, 5.793, -4.506], [-4.013, 2.317, -4.506], [-8.027, 2.317, -4.506], [0.0, 2.317, -4.506], [-6.02, -1.158, -2.048], [-2.007, 5.793, -2.048], [-4.013, 2.317, -2.048], [-8.027, 2.317, -2.048], [0.0, 2.317, -2.048], [-4.013, 0.0, -1.229], [0.0, 6.951, -1.229], [-2.007, 3.476, -1.229], [-6.02, 3.476, -1.229], [-8.027, 0.0, -1.229], [-4.013, 0.0, 1.229], [0.0, 6.951, 1.229], [-2.007, 3.476, 1.229], [-6.02, 3.476, 1.229], [-8.027, 0.0, 1.229], [-2.007, 1.158, 2.048], [-8.027, -2.317, 2.048], [0.0, 4.634, 2.048], [-4.013, 4.634, 2.048], [-6.02, 1.158, 2.048], [-2.007, 1.158, 4.506], [-8.027, -2.317, 4.506], [0.0, 4.634, 4.506], [-4.013, 4.634, 4.506], [-6.02, 1.158, 4.506], [0.0, 2.317, 5.325], [-6.02, -1.158, 5.325], [-8.027, 2.317, 5.325], [-2.007, 5.793, 5.325], [-4.013, 2.317, 5.325], [-2.009, 5.816, 7.767], [-6.044, -1.178, 7.785], [-4.04, 2.312, 7.792], [-8.008, 2.317, 7.794], [-10.027, -1.16, 7.798], [-2.022, 3.5, 8.543], [-4.043, -0.026, 8.598], [-10.019, 3.458, 8.63], [-8.025, 0.009, 8.652], [-6.021, 3.48, 8.693], [-2.001, 3.53, 10.977], [-4.05, -0.078, 11.059], [-10.003, 3.39, 11.108], [-8.046, 0.02, 11.135], [-5.978, 3.496, 11.212], [-2.018, 1.158, 11.602], [-8.05, -2.315, 11.962], [-5.989, 1.152, 11.996], [-0.041, 4.566, 12.093], [-3.944, 4.6, 12.148], [-2.508, 2.014, 14.118], [-5.484, 2.174, 14.228], [-0.421, 4.022, 14.47], [-5.61, -0.589, 14.574], [-8.649, -1.695, 14.642], [-3.674, 4.466, 14.647], [-8.088, 1.898, 15.37], [-1.569, 6.334, 15.558], [-6.335, 4.109, 16.305], [-4.469, 1.9, 16.835], [-1.012, 2.828, 16.932], [-9.22, -3.01, 17.162], [-7.33, -0.458, 17.694], [-3.999, 5.305, 17.642], [-2.106, 0.566, 18.254], [-0.208, 5.258, 18.819], [-6.988, 2.964, 18.861], [-5.022, 0.6, 19.332], [-3.152, 2.978, 19.859], [-9.781, -1.762, 19.836], [-7.864, 0.633, 20.34], [-5.908, -1.714, 20.855], [-2.674, -0.552, 20.913], [-0.794, 4.116, 21.467], [-8.954, 2.859, 22.071], [-5.607, 1.696, 21.997]]}, "structure_relaxed_in_r2scan": {"lattice_angstrom": [[0.0, 6.951, 0.0], [-10.033, -3.476, 0.0], [-4.936, 1.0, 39.581]], "species": ["Pd", "Pb", "Pb", "Pd", "Pb", "Pb", "Pb", "Pd", "Pb", "Pd", "Pd", "Ge", "Ge", "Ge", "Ge", "Ge", "Ge", "Ge", "Ge", "Ge", "Ge", "Ge", "Ge", "Ge", "Ge", "Ge", "Ge", "Ge", "Ge", "Ge", "Ge", "Ge", "Ge", "Ge", "Ge", "Ge", "Ge", "Ge", "Ge", "Ge", "Ge", "Ge", "Ge", "Ge", "Ge", "Ge", "Ge", "Ge", "Ge", "Ge", "Ge", "Ge", "Ge", "Ge", "Ge", "Ge", "Ge", "Ge", "Ge", "Ge", "Ge", "Ge", "Ge", "Ge", "Ge", "Ge", "Ge", "Ge", "Ge", "Ge", "Ge", "Ge", "Ge", "Ge", "Ge", "Ge", "Ge", "Ge", "Ge", "Ge", "Ge", "Ge", "Ge", "Ge", "Ge", "Ge", "Ge", "Ge", "Ge", "Ge", "Ge", "Ge", "Pb", "Pd", "Pd", "Pb", "Pb", "Pd", "Pb", "Pb", "Pd", "Pb", "Pb", "Pd", "Pb", "Pb", "Pd", "Pb", "Pb", "Pd", "Pb", "Pb", "Pd", "Pb", "Pb", "Pd", "Pb", "Pb"], "cartesian_positions_angstrom": [[-8.727, -0.212, -16.959], [-6.863, 4.396, -16.734], [-3.565, 5.378, -16.794], [-1.69, 3.078, -16.189], [-6.385, 0.642, -15.273], [-9.966, 1.758, -15.134], [-9.411, -1.605, -14.564], [-4.492, 2.757, -14.477], [-2.487, 0.883, -14.475], [-7.46, 3.154, -14.356], [-2.762, 5.092, -14.201], [-5.442, 5.05, -14.075], [-4.127, 2.373, -12.029], [-8.018, 2.41, -12.046], [-2.076, 5.824, -11.916], [-10.038, -1.138, -11.868], [-6.007, -1.19, -11.764], [-8.027, 0.08, -11.149], [-2.074, 3.469, -11.158], [-10.043, 3.462, -11.111], [-4.034, 0.067, -11.048], [-6.068, 3.453, -10.957], [-8.024, 0.018, -8.649], [-2.015, 3.47, -8.65], [-10.044, 3.466, -8.631], [-4.02, 0.023, -8.583], [-6.021, 3.463, -8.528], [-10.04, 1.147, -7.809], [-8.042, -2.309, -7.803], [-2.002, 1.16, -7.792], [-4.003, 4.638, -7.79], [-6.031, 1.144, -7.766], [-8.027, -2.317, -5.325], [-4.013, 4.634, -5.325], [-6.02, 1.158, -5.325], [0.0, 4.634, -5.325], [-2.007, 1.158, -5.325], [-6.02, -1.158, -4.506], [-2.007, 5.793, -4.506], [-4.013, 2.317, -4.506], [-8.027, 2.317, -4.506], [0.0, 2.317, -4.506], [-6.02, -1.158, -2.048], [-2.007, 5.793, -2.048], [-4.013, 2.317, -2.048], [-8.027, 2.317, -2.048], [0.0, 2.317, -2.048], [-4.013, 0.0, -1.229], [0.0, 6.951, -1.229], [-2.007, 3.476, -1.229], [-6.02, 3.476, -1.229], [-8.027, 0.0, -1.229], [-4.013, 0.0, 1.229], [0.0, 6.951, 1.229], [-2.007, 3.476, 1.229], [-6.02, 3.476, 1.229], [-8.027, 0.0, 1.229], [-2.007, 1.158, 2.048], [-8.027, -2.317, 2.048], [0.0, 4.634, 2.048], [-4.013, 4.634, 2.048], [-6.02, 1.158, 2.048], [-2.007, 1.158, 4.506], [-8.027, -2.317, 4.506], [0.0, 4.634, 4.506], [-4.013, 4.634, 4.506], [-6.02, 1.158, 4.506], [0.0, 2.317, 5.325], [-6.02, -1.158, 5.325], [-8.027, 2.317, 5.325], [-2.007, 5.793, 5.325], [-4.013, 2.317, 5.325], [-2.004, 5.819, 7.767], [-6.04, -1.162, 7.791], [-4.03, 2.319, 7.796], [-8.011, 2.325, 7.803], [-10.024, -1.16, 7.806], [-2.014, 3.501, 8.53], [-4.028, -0.02, 8.582], [-10.026, 3.458, 8.626], [-8.021, 0.013, 8.642], [-6.015, 3.487, 8.664], [-1.97, 3.542, 10.967], [-4.032, -0.055, 11.052], [-9.992, 3.376, 11.117], [-8.025, 0.027, 11.124], [-5.955, 3.513, 11.182], [-1.992, 1.166, 11.562], [-8.029, -2.32, 11.9], [-5.97, 1.162, 11.962], [-0.008, 4.55, 12.083], [-3.918, 4.614, 12.088], [-2.509, 2.014, 14.087], [-5.455, 2.094, 14.244], [-0.386, 4.003, 14.475], [-5.633, -0.631, 14.58], [-8.653, -1.774, 14.597], [-3.702, 4.447, 14.571], [-8.079, 1.927, 15.309], [-1.557, 6.322, 15.545], [-6.343, 4.093, 16.288], [-4.471, 1.83, 16.847], [-1.083, 2.777, 16.883], [-9.228, -3.01, 17.145], [-7.355, -0.393, 17.649], [-4.028, 5.303, 17.658], [-2.182, 0.538, 18.249], [-0.239, 5.27, 18.754], [-7.008, 2.973, 18.881], [-5.063, 0.621, 19.331], [-3.209, 2.962, 19.941], [-9.748, -1.733, 19.75], [-7.845, 0.627, 20.338], [-5.894, -1.72, 20.855], [-2.646, -0.564, 20.977], [-0.745, 4.129, 21.436], [-8.955, 2.876, 22.045], [-5.597, 1.642, 22.047]]}}], "notes_on_the_results": {"notes": ["at hole barriers under 0.02 eV the Fermi level is inside r²SCAN's own valence band, whose holes may hold the barrier up", "the search could add or remove atoms at the chemical potentials given, as if from a reservoir, and the interface energy includes what that gained; had the two crystals been their only source, with pure elements left over, the same cells would give 0.62 J/m², or less if those elements reacted in turn"]}, "run_times": ["structure search with the learned potential PET-MAD, 3 runs (118 to 168 atoms): 502 to 712 s each on 16 vCPUs (AMD EPYC).", "r²SCAN relaxation in our DFT code (168 atoms): 133 s on 60 vCPUs (AMD EPYC).", "r²SCAN single point in our DFT code (168 atoms): 912 s on 60 vCPUs (Intel Xeon).", "r²SCAN relaxation in our DFT code, 2 runs (118 to 150 atoms): 283 to 314 s each on 16 vCPUs (Intel Xeon).", "r²SCAN single point in our DFT code (150 atoms): 197 s on 60 vCPUs (AMD EPYC).", "r²SCAN single point in our DFT code (118 atoms): 303 s on 16 vCPUs (Intel Xeon)."]}